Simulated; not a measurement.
{"formula": "Sn2GeSe3", "space_group": "Immm", "property": "Bader charges", "method": {"name": "r²SCAN+rVV10, with Bader's analysis of the density", "program": "our DFT code", "known_error": "In our tests on over 100 crystals, our DFT code's and VASP's mean charges of an element differed by 0.01 e in the median, and by about 0.3 e at most, in perchlorates, where our DFT code's match a calculation with all the electrons."}, "notes": ["A Bader charge is not an oxidation state: in a salt it's usually smaller, and in an alloy it also counts how the atoms share the space.", "Our own script averages the atoms' charges, and gives any maximum of the density on a bond between two like atoms of a non-metal or metalloid to those atoms.", "Electrons between the atoms, as in an electride, count as an atom's unless the density has a maximum there.", "The values leave out spin–orbit coupling.", "The remaining notes are on the crystal's structure and ground state.", "The ground state's two gaps alone don't show whether spin–orbit coupling has inverted the bands."], "caution": "The crystal's structure or ground state is in some doubt; see the notes after the results.", "values": {"mean_charges_e": {"Sn": 0.92, "Ge": 0.7, "Se": -0.85}, "mean_basin_volumes_Å3": {"Sn": 22.9, "Ge": 19.2, "Se": 28.7}}, "structure": {"cell": {"a": 4.129, "b": 5.872, "c": 12.451}, "sites": [["Sn", "4i", 0, 0, 0.332], ["Ge", "2a", 0, 0, 0], ["Se", "2d", 0.5, 0, 0.5], ["Se", "4j", 0.5, 0, 0.1558]], "relaxed_in": "r²SCAN+rVV10", "starting_structure": "a calculated one from the Alexandria database"}, "ground_state": {"method": "r²SCAN+rVV10", "program": "our DFT code", "energy_above_hull_meV_per_atom": 67, "magnetic_order": "none"}, "notes_on_the_results": {"notes": ["The remaining notes are on the crystal's structure and ground state.", "The ground state's bands, in r²SCAN+rVV10, touch or overlap only slightly, and that functional can close a real gap."]}, "run_times": {"this_property": ["Our DFT code, r²SCAN+rVV10 single point with Bader charges (6 atoms, 243 k-points): 12 s on 4 vCPUs (AMD EPYC)."]}}